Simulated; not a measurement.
{"formula": "Y2ScZrAs4", "space_group": "P2/m", "property": "optical response and colour of a metal", "method": {"name": "r²SCAN", "program": "dft", "known_error": "In our tests on 21 metals, its reflectance near 633 nm missed the measured one by 4 percentage points in the median, but by 19 to 28 in copper, TiN and AuAl₂, and in an earlier test by 38 in VN."}, "notes": ["The spectrum is that of independent particles, without local fields or spin–orbit coupling. The free electrons' damping isn't calculated, but taken as 0.1 eV. The transitions between bands are smeared by 0.1 eV, and their lifetimes, which would smooth peaks and dips, are left out.", "A reflectance is a flat surface's at normal incidence, and the colour is that of its mirror reflection in daylight. They and ε are means over polarisations. The film is free-standing and has that mean ε, and the sunlight is AM1.5G. The sphere is far smaller than the wavelength, and a value for a range is a mean over photon energy.", "The lowest plasmon is taken as the first energy at which ε₁ rises through zero with an ε₂ under 2, or under 5 if that zero is sharp. The strongest peak of energy loss can lie far higher. Over 8 eV ε₁ often grazes zero, so the plasmon can be many eV wide, and another zero could have counted. Its energy hasn't been tested against measurement."], "structure": {"cell": {"a": 6.895, "b": 3.979, "c": 6.907, "beta": 109.34}, "sites": [["Y", "1a", 0, 0, 0], ["Y", "1e", 0.5, 0.5, 0], ["Sc", "1f", 0, 0.5, 0.5], ["Zr", "1g", 0.5, 0, 0.5], ["As", "2m", 0.2451, 0, 0.7346], ["As", "2n", 0.2548, 0.5, 0.2648]], "relaxed_in": "r²SCAN", "starting_structure": "a calculated one from the Alexandria database"}, "values": {"unscreened_plasma_energy_of_free_electrons_eV": 3.89, "least_unscreened_plasma_energy_over_polarisations_eV": 3.83, "polarisation_of_plasmon_and_onset": "none, as they are those of the mean ε", "lowest_plasmon_eV": 17.0, "interband_onset_eV": null, "reflectance_percent": {"450 nm": 41, "550 nm": 40, "633 nm": 37, "650 nm": 36}, "permittivity_at_633_nm": {"ε1": 10, "ε2": 9.8}, "interband_ε2": {"0.5 eV": 1.9, "0.75 eV": 3.6, "1 eV": 4.8, "1.25 eV": 6.5, "1.5 eV": 7.5, "2 eV": 9.9, "3 eV": 11, "5 eV": 9.3}, "colour_CIELAB": {"L*": 69, "a*": -2, "b*": -1, "C*": 3}, "sunlight_absorbed_by_an_opaque_piece_percent": 60, "daylight_through_a_10_nm_film_percent": 34, "width_of_hyperbolic_range_eV": 0.0, "absorption_of_a_small_sphere_in_water_um2_per_um3": {"400 to 700 nm": 12, "700 to 1350 nm": 7.4}, "mean_interband_ε2_from_800_to_2500_nm": 5.1}, "ground_state": {"method": "r²SCAN", "program": "dft", "energy_above_hull_meV_per_atom": 11, "magnetic_order": "none"}, "notes_on_the_results": {"notes": ["The free electrons' plasma energy is 3.89 eV (4.0 along b, 3.9 at 17° from c and 3.8 at 36° from a). The mean ε₁ first rises through zero at 0.95 eV, but with an ε₂ of 6.1 that is too damped to count as a plasmon. The lowest zero that is sharp, or has little loss, is the plasmon at 17.00 eV.", "Up to 8 eV, the mean ε₂ of the transitions between bands has a local peak of 13 at 2.6 eV. It is already over 1 at 0.3 eV, the lowest energy that is looked at, so no onset is given. A clear window, in which it stays under 1 just above the plasmon, is looked for only where the plasmon lies under 5 eV.", "Between 0.5 and 5 eV, a small sphere of it in water absorbs with its most prominent peak at 0.88 eV, where its cross-section for each volume is 15 μm² per μm³ and ε is −3.0 + 5.9i for the polarisation that absorbs most. By 5 eV that cross-section has risen further, to 49. The sphere's plasmon needs ε₁ near −3.5 and a small ε₂.", "From 5.30 eV to 5.51 eV, ε₁ is negative for one polarisation and positive for another, and that is the widest of several such stretches. But to count as hyperbolic it has to be larger in size than ε₂ in both, and no such range is 0.05 eV wide. Within that stretch it comes nearest at 5.44 eV, where ε is −0.43 + 9.3i along b and 0.41 + 9.1i perpendicular to the ab plane."]}, "run_times": {"this_property": ["r²SCAN single point with independent-particle optics (8 atoms, 336 k-points, 168-point k-mesh for the optics, 125 bands, k·p interpolation between the k-points): 1.8 min on 4 vCPUs (AMD EPYC)."]}}